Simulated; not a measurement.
{"material": "amorphous Hf₇₂Si₂₈ oxynitride with 50% N", "nominal_atomic_percent": {"Hf": 27.69, "N": 30.77, "O": 30.77, "Si": 10.77}, "how_its_cells_were_made": "The learned potential PET-MAD-S 1.6 cooled 6 melts of about 99 atoms (starting temperature 4300 to 4500 K) at 94 to 99 K/ps, with its pressure corrected to DFT's, to 45% of their starting temperature, and then to 300 K in a few ps. VASP, in r²SCAN+rVV10 without spin, then relaxed each glass's atoms and volume at 0 K. Springs kept the hot anions from pairing. So fast a quench leaves more disorder than a real glass has, and the composition may really crystallise or unmix.", "cell": "Number 6 of 6. One cell's values scatter about the glass's.", "atoms_in_the_cell": {"Hf": 27, "N": 30, "O": 31, "Si": 11}, "structure": {"method": "A learned potential's quench, last relaxed in r²SCAN+rVV10 by our DFT code.", "cubic_cell_side_angstrom": 10.809, "positions_angstrom": {"Hf": [[2.17, 0.19, 6.63], [9.03, 7.88, 2.92], [7.53, 2.55, 6.66], [7.68, 10.38, 5.14], [10.81, 10.35, 2.77], [0.11, 5.49, 8.75], [10.33, 7.88, 5.76], [6.58, 1.92, 0.19], [5.59, 1.79, 3.89], [10.11, 4.54, 5.86], [8.63, 3.5, 9.35], [7.4, 5.53, 4.27], [8.36, 0.11, 9.15], [4.18, 8.7, 5.97], [6.93, 10.13, 2.05], [2.69, 5.4, 0.6], [1.33, 2.9, 3.74], [8.71, 2.41, 3.35], [3.78, 10.08, 3.15], [2.54, 5.71, 6.87], [5.23, 7.39, 1.37], [3.41, 2.24, 0.82], [10.53, 2.18, 0.61], [4.8, 3.37, 8.86], [2.96, 8.26, 9.07], [2.47, 6.68, 3.76], [1.57, 2.71, 8.87]], "N": [[8.48, 3.95, 4.68], [6.86, 5.44, 2.15], [4.09, 5.74, 2.16], [3.22, 1.74, 7.77], [8.95, 6.81, 4.68], [8.78, 1.7, 10.44], [4.67, 1.12, 10.53], [4.17, 4.06, 6.79], [10.52, 8.5, 1.26], [5.44, 3.91, 3.87], [8.67, 10.06, 3.37], [9.5, 6.17, 1.81], [7.51, 1.53, 4.79], [5.74, 5.19, 8.79], [10.68, 3.63, 9.86], [3.79, 8.15, 3.99], [8.17, 5.31, 10.29], [8.72, 0.86, 7.03], [4.2, 7.05, 7.31], [8.93, 3.85, 7.43], [1.13, 4.29, 7.44], [5.26, 3.4, 0.98], [2.62, 9.25, 7.28], [7.12, 7.09, 8.02], [4.87, 9.52, 1.4], [10.61, 1.76, 2.8], [6.75, 2.43, 8.79], [3.09, 3.84, 10.01], [6.9, 10.58, 0.01], [6.07, 5.7, 5.81]], "O": [[2.71, 2.3, 5.12], [1.49, 6.94, 5.57], [3.39, 5.33, 4.88], [0.24, 10.67, 5.66], [5.28, 1.96, 5.91], [1.51, 9.18, 10.11], [1.6, 1.7, 10.69], [8.8, 3.58, 1.56], [10.55, 2.42, 5.49], [0.71, 4.62, 4.31], [7.07, 8.13, 2.38], [0.71, 6.14, 10.66], [2.11, 3.55, 1.99], [0.01, 8.51, 3.89], [6.38, 7.24, 10.65], [6.98, 9.83, 8.27], [4.56, 9.35, 9.48], [1.91, 10.41, 2.8], [10.14, 6.34, 7.07], [3.61, 7.03, 10.75], [3.6, 10.59, 5.22], [10.67, 0.08, 0.78], [1.46, 6.51, 2.06], [7.04, 1.53, 2.25], [1.75, 6.66, 8.46], [4.02, 1.33, 2.66], [9.75, 9.58, 9.53], [5.9, 10.46, 3.86], [0.56, 1.22, 7.76], [8.73, 8.94, 6.52], [6.27, 8.92, 6.05]], "Si": [[10.32, 1.12, 6.49], [5.7, 6.23, 7.42], [0.05, 9.49, 10.72], [4.83, 4.69, 5.28], [5.36, 4.56, 2.21], [7.3, 8.6, 7.34], [6.92, 6.22, 9.53], [8.31, 5.15, 1.22], [0.1, 6.83, 1.19], [5.17, 10.28, 10.62], [3.76, 2.46, 6.38]]}}, "density": {"method": "The volume that VASP's r²SCAN+rVV10 gave after the learned potential's quench.", "known_error": "It was 4% from the measured density (root mean square) in 45 oxide glasses and dense films.", "g_per_cm3": 7.95}, "thermal_conductivity": {"method": "Calculated by the harmonic theory of Allen and Feldman, in r²SCAN+rVV10 without spin, by our plane-wave PAW DFT code. That relaxed the cell's atoms again at its volume, to 0.003 eV/Å, and found its force constants by perturbation theory, at 500 eV and Γ. They were interpolated to 4×4×4 wavevectors, with the long-ranged forces of the Born charges. A mode's diffusivity sums its couplings to the others by the heat flux, and we gave that sum's delta function a Gaussian's standard deviation of 1.3 meV, which is four spacings of the lower half of the modes. The modes have Bose–Einstein statistics, and the structure is frozen at every temperature. Anharmonicity, the long free paths of sound waves, any electrons' heat and a film's interfaces are left out.", "known_error": "It usually reads low, and it failed its check on films. For about 55 bulk oxide glasses at room temperature, it gave a median 0.8 of the measured value, and 0.65 to 1.1 for eight in ten. About a quarter of those were measured as diffusivities, which we multiplied by our own heat capacities. For 19 oxide and nitride films the median was 0.8 too, but that range was 0.5 to 1.6, and it predicted the changes between one laboratory's films no better than assuming none. In–Zn and In–Ga–Zn oxides read 0.45 to 0.75, and no oxide of Hf or Zr could be checked. Other temperatures are nearly unchecked, and the cold values can be much lower still, as Si₃N₄'s was at 100 K.", "cautions": ["Some of these results are doubtful; see the notes after them."], "at_300_k_w_per_m_k": 0.717, "along_x_y_and_z_at_300_k_w_per_m_k": [0.726, 0.699, 0.728], "by_temperature_w_per_m_k": {"100 K": 0.355, "150 K": 0.481, "200 K": 0.581, "250 K": 0.659, "300 K": 0.717, "400 K": 0.795, "500 K": 0.84, "600 K": 0.869}, "notes_on_the_results": {"cautions": ["In this cell, some interpolated modes away from Γ are imaginary, and are left out."]}}, "dielectric_response": {"method": "Perturbation theory in r²SCAN+rVV10 by our DFT code, on a shifted 2×2×2 mesh, with the ions' part from the harmonic modes at Γ. One soft mode can dominate that part in a cell.", "known_error": "These weren't themselves checked against measurements. In 356 oxide cells both constants were a median 2% above those of a method in VASP, whose static constant erred by about 25% against measured oxides. That one was 1.6 to 1.8 times too high for five of nine films with much La or Zr, and only 0.4 to 0.6 of the four highest measured constants, those of Nb₂O₅, SrTa₂O₆, LaLuO₃ and a bismuth borate.", "electronic_dielectric_constant": 5.01, "static_dielectric_constant": 19.7, "mean_born_charges_e": {"Hf": 4.74, "N": -2.97, "O": -2.49, "Si": 3.46}}, "run_times": ["r²SCAN+rVV10 relaxation, perturbation theory with a field and Allen–Feldman sums in our DFT code (99 atoms): 811 s on 16 vCPUs (AMD EPYC)."]}